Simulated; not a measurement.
{"formula": "La6RhPt5", "space_group": "C2/m", "property": "orbital make-up of the electronic states", "method": {"name": "r²SCAN, with Löwdin's projections of the states", "program": "our DFT code", "known_error": "In our tests on 61 crystals, our DFT code and VASP agreed within 0.05 eV on a centre and 1 point on a share nine times in ten, but another choice of orbitals often changes a share by 10 to 60% of itself, and typically moves a centre by 0.1 eV, or by 0.3 for an early metal's d and 0.7 for a metal's p."}, "notes": ["Our DFT code projects the states on free atoms' orbitals, made orthogonal by Löwdin's method, and our own script averages over energy, so counts and shares are approximate.", "A shell's centre is the mean energy of the middle 80% of its filled states, over all its element's atoms, and its marks are the means around their 10% and 90% points. Its count includes its share of the bonds, so a formally empty shell has one too.", "Energies are from the Fermi level, and states are counted down to −12 eV, or −17 for La 5d. A shell may have gaps between its marks, so its centre is a mean and needn't be a level. Weight in a distant band can pull a mark far out, and the centre too.", "Densities of states are of both spins, and are converged to about 5%, except beside narrow peaks and in dips. Those at the Fermi level are averaged over about 0.1 eV, so beside a steep edge they take in its tail.", "The rest of the states lies in shells that aren't named, such as most elements' outer s, or in no orbital, as between the atoms. Most metals' empty p shells aren't projected on, so their neighbours' counts and shares take in part of that weight.", "The d shell of La is wide enough to take in part of the neighbours' states, so its weight in the filled states and at the Fermi level can be too high.", "The f shell of La is empty in the free atom, so its count is mixed in from other states, and its weight in the filled states and at the Fermi level depends much on the projection.", "These states are calculated without spin–orbit coupling, which would split Pt 5d."], "values": {"filled_shells": {"La 5d": {"electrons_per_atom": 2.0, "centre_eV": -2.76, "lower_mark_eV": -4.1, "upper_mark_eV": -0.3}, "La 4f": {"electrons_per_atom": 0.2, "centre_eV": -2.4, "lower_mark_eV": -3.6, "upper_mark_eV": -0.3}, "Rh 4d": {"electrons_per_atom": 8.4, "centre_eV": -2.14, "lower_mark_eV": -2.8, "upper_mark_eV": -1.9}, "Pt 5d": {"electrons_per_atom": 9.0, "centre_eV": -3.35, "lower_mark_eV": -4.0, "upper_mark_eV": -2.8}}, "states_at_the_fermi_level_per_eV_per_atom": 0.47, "mean_states_per_eV_per_atom_in_ranges_from_the_fermi_level": {"−1.5 to 0 eV": 0.32, "−0.3 to 0 eV": 0.53, "0 to 0.3 eV": 0.51, "0 to 1.5 eV": 0.91}, "shares_at_the_fermi_level_percent": {"La 5d": 57, "La 4f": 7, "Pt 5d": 4, "Rh 4d": 2, "the rest": 29}, "states_at_the_fermi_level_per_eV_per_atom_of_its_element": {"La 5d": 0.54, "La 4f": 0.068, "Rh 4d": 0.098, "Pt 5d": 0.051}}, "structure": {"cell": {"a": 7.33, "b": 12.673, "c": 7.326, "beta": 109.52}, "sites": [["La", "4i", 0.2437, 0, 0.7511], ["La", "8j", 0.2449, 0.1632, 0.2456], ["Rh", "2a", 0, 0, 0], ["Pt", "2d", 0, 0.5, 0.5], ["Pt", "4g", 0, 0.3338, 0], ["Pt", "4h", 0, 0.1698, 0.5]], "relaxed_in": "r²SCAN", "starting_structure": "a calculated one from the Alexandria database"}, "ground_state": {"method": "r²SCAN", "program": "our DFT code", "energy_above_hull_meV_per_atom": 46, "magnetic_order": "none"}, "notes_on_the_results": {"notes": ["Within 1.5 eV of the Fermi level the density of states, per eV and atom and averaged over about 0.1 eV, is highest (2.05) at +1.45 eV. Within 1.5 eV of the Fermi level it is lowest (0.065) at −1.25 eV."]}, "run_times": {"this_property": ["Our DFT code, r²SCAN single point with density of states (12 atoms, 180 k-points, 1,210-point k-mesh for the density of states): 82 s on 16 vCPUs (AMD EPYC)."]}}